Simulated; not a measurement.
{"step": "BBB* → B2* + B*", "face": "NiSi(111)", "about": "Part of a survey of atoms and small clusters of C, B, Si and P, some with N or O, which a precursor or co-reactant might leave in the thermal atomic layer deposition of NiSi on itself. The slab was cut from the crystal at rev-vdW-DF2's lattice (a = 5.156, b = 3.364, c = 5.600 Å), and is 8.2 Å thick, with its lowest 57% of atoms held and Ni and Si outermost. In rev-vdW-DF2 it had the lowest surface energy, by only 1 to 3%, of 39 endings of 9 low-index faces that aren't polar, each in its smallest cell, at chemical potentials midway between those of the film's equilibria with its two neighbouring solids. In rev-vdW-DF2's tests of this slab with Cl, CO and an adatom, a finer k-mesh than the energies' moved an energy of adsorption by up to 0.01 eV (0.8%), a wider cell (where the site was the same) by 0.009 eV (0.7%), and more held layers by 0.03 eV (2.3%), where the percentages are of those energies' mean size.", "method": "Plane-wave PAW DFT in our DFT code. rev-vdW-DF2 made the structures and vibrations, from starts that learned potentials proposed, and r²SCAN+rVV10, optB88-vdW and RPBE are single points on those structures. optB88-vdW is close kin to rev-vdW-DF2, so their agreement shows little, and RPBE has no dispersion, so it binds large fragments too weakly. A star marks what is adsorbed. Each fragment is alone in its cell on a clean face, where a film that grows is crowded and rough. Energies are electronic, with no zero-point energy unless they say so. The slab is Ni42Si48, with its lowest 51 atoms held, in a cell of 1.16 nm² by 22.5 Å, with a dipole correction. Its k-mesh is 2×2 shifted for structures and 3×3 shifted for energies, which are extrapolated from a Gaussian smearing of 0.2 eV. Each energy had a search for lower electronic states. rev-vdW-DF2's also tested for a magnet, and the other methods have spin only where it found one. Wavenumbers are with the slab held still, so by the reduced mass the stretch of a bond to one of its atoms is too low, by up to about half where that atom is much the lighter. Reactants and products are each at their lowest found, and apart, from runs that aren't among those timed here. Atoms count as bonded within 1.22 times the sum of their covalent radii plus 0.1 Å, and hollows of different stacking aren't told apart.", "search": "The learned potential PET-MAD began 18 scans and 40 guesses with the bonds half made, and refined the lowest, which it also tried at 24 other places. Another learned potential climbed from 32 copies of the lowest tops. DFT tried 1 of the lowest paths, and a lower one may exist. Moves between sites and conformers are taken to be faster than the step. One calculator jumped between all these structures, which is the likely cause of any warning on its trajectory's energy.", "known_errors": ["Against 15 barriers of small molecules on Ru, Rh, Ir and NiAl, derived from measurements (three are those of functionals that match molecular beams, one of them RPBE), the mean absolute error was 0.41 eV (46% of the mean size) in rev-vdW-DF2, 0.50 (55%) in r²SCAN+rVV10, 0.35 (39%) in optB88-vdW and 0.16 (18%) in RPBE. On average rev-vdW-DF2 put the 7 from the gas 0.56 eV (77%) too low, the 5 splittings on the surface 0.29 eV (31%) too low and the 3 recombinations 0.28 eV (22%) too high. In rev-vdW-DF2, 29 differences between them of over 0.2 eV (0.87 on average) were 58% off, and 86% had the right sign. So rev-vdW-DF2 missed our pass mark (0.2 eV and 25%, with differences under 50% off and 85% right in sign). RPBE met it. Trends between faces are barely tested. No measured case had a halogen, a precursor or a large ligand, or was on Mo or a silicide.", "No measured case had B, Si, P, a bare cluster or a C–C scission, and the error in an energy of formation grows with each atom.", "A random 162 steps were searched again on PET-MAD alone, about three times as hard and from another seed. In rev-vdW-DF2 its top was over 0.1 eV lower (about 14% of a typical barrier) in 24, and that much higher in 11. Only 10 of the lower ones were converged saddles that lead to the products, and those were at most 0.5 eV lower.", "As a test of the program alone, VASP made r²SCAN+rVV10 single points on the same structures for 1099 steps of smaller fragments without spin. Its barriers differed from our DFT code's by a mean 0.004 eV (0.6% of their mean size), and by at most 0.03."], "outcome": "The top is a saddle that was converged on DFT's forces, with a negative curvature along its mode. DFT relaxations from its two sides gave the structures before and after it. Those could stop at 0.05 eV/Å, so either may be a shelf and no true minimum.", "top_above_the_reactants_eV": {"rev-vdW-DF2": 0.8, "r²SCAN+rVV10": 0.77, "optB88-vdW": 0.82, "RPBE": 0.77, "range": "0.05 eV, 6% of their mean size (0.05 eV without RPBE)"}, "reaction_energy_eV": {"rev-vdW-DF2": -0.26, "r²SCAN+rVV10": -0.29, "optB88-vdW": -0.23, "RPBE": -0.36, "range": "0.13 eV, 46% of their mean size (0.06 eV without RPBE)", "signs": "agree"}, "rates": {"about": "By transition-state theory, at kT/h over the highest in free energy of the top and the two sides, with no tunnelling, diffusion or count of equivalent paths. Where two fragments meet, a constant is per site, and is to be multiplied by both coverages. The adsorbate's atoms vibrate harmonically on a rigid slab, with imaginary modes and those under 50 cm⁻¹ raised to that, which understates the entropy of what is loosely bound.", "°C": [200, 300, 400], "forward": {"rev-vdW-DF2_zero_point_change_to_the_top_eV": -0.03, "rev-vdW-DF2_prefactor_over_the_top_at_300_°C_per_s": "6.6e+12", "log10_rate_constant_per_s": {"rev-vdW-DF2": [4.6, 6.1, 7.1], "r²SCAN+rVV10": [4.9, 6.3, 7.3], "optB88-vdW": [4.4, 5.9, 7.0], "RPBE": [4.9, 6.4, 7.3], "range": [0.5, 0.5, 0.3], "range_without_RPBE": [0.5, 0.4, 0.3]}}, "backward": {"rev-vdW-DF2_zero_point_change_to_the_top_eV": 0.0, "rev-vdW-DF2_prefactor_over_the_top_at_300_°C_per_s": "3.9e+12", "log10_rate_constant_per_s": {"rev-vdW-DF2": [1.3, 3.3, 4.7], "r²SCAN+rVV10": [1.3, 3.2, 4.6], "optB88-vdW": [1.4, 3.3, 4.7], "RPBE": [0.6, 2.7, 4.1], "range": [0.8, 0.6, 0.6], "range_without_RPBE": [0.1, 0.1, 0.1]}}}, "in_rev-vdW-DF2": {"apart": {"BBB*": "B to 2 Ni and 3 Si; B to 1 Ni and 2 Si; B to 2 Ni and 2 Si", "B*": "B to 3 Ni and 3 Si", "B2*": "B to 2 Ni and 3 Si; B to 1 Ni and 3 Si"}, "along_the_path": {"before": {"eV_against_the_top_on_the_structures_mesh": -0.22, "parting_B1–B2_Å": 1.8, "bonded": "B to 2 Ni and 3 Si; B to 1 Ni and 3 Si (×2)"}, "top": {"eV_against_the_top_on_the_structures_mesh": 0.0, "parting_B1–B2_Å": 2.44, "bonded": "B to 2 Ni and 3 Si; B to 1 Ni and 3 Si (×2)"}, "after": {"eV_against_the_top_on_the_structures_mesh": -0.02, "parting_B1–B2_Å": 2.79, "bonded": "B to 2 Ni and 3 Si; B to 1 Ni and 2 Si; B to 1 Ni and 3 Si"}}, "at_the_top": {"bonds_to_the_slab_Å": {"B1–Si(s)": [1.95, 1.99, 2.0], "B1–Ni(s)": [2.11, 2.16], "B2–Si(s)": [2.08, 2.12, 2.37], "B2–Ni(s)": [2.21], "B3–Si(s)": [1.98, 2.08, 2.17], "B3–Ni(s)": [2.2]}, "own_bonds_Å": {"B2–B3": 1.61}, "bader_charge_e": -3.2, "bader_charges_e": {"B1": -1.54, "B2": -0.57, "B3": -1.09}, "work_function_eV": {"clean": 4.92, "with_it": 4.93}, "d_band_centre_of_the_bonded_atoms_when_clean_eV": -2.11, "largest_move_of_a_slab_atom_Å": 0.51, "wavenumbers_cm-1": "153 347 363 378 411 501 544 688 1017", "structure_Å": "B1 0.00 0.00 0.39; B2 -1.06 2.21 0.40; B3 0.05 3.37 0.55; Ni(s) 0.07 0.19 -1.76; Si(s) -1.87 0.35 -0.23; Si(s) -0.18 -1.83 -0.25; Ni(s) 1.88 -0.78 -0.16; Si(s) 1.22 1.56 0.25; Si(s) -1.54 3.92 -0.67; Ni(s) -3.18 2.21 -0.21; Ni(s) 0.51 2.87 -1.54; Si(s) 1.50 4.55 -0.10"}}, "doubts": ["Some of these results are doubtful; see the notes after them."], "notes_on_the_results": {"doubts": ["BBB* moves an atom of the slab by 1.39 Å, so it doesn't simply lie on the face as that was cut.", "On a rigid slab the saddle has no imaginary mode, so its lowest one is left out of the rates."]}, "run_times": ["a search for a fragment's poses with the learned potential PET-MAD (93 atoms): 444 s on 16 vCPUs (AMD EPYC).", "a search for a step's saddles with the learned potential PET-MAD (93 atoms): 983 s on 16 vCPUs (Intel Xeon).", "rev-vdW-DF2 search for a saddle and its ends in our DFT code, with the learned potential PET-MAD choosing the steps (93 atoms): 211 s on 16 vCPUs (AMD EPYC).", "rev-vdW-DF2 relaxation of a slab in our DFT code (90 atoms): 40 s on 16 vCPUs (AMD EPYC).", "rev-vdW-DF2 single point on a slab in our DFT code, with a search for lower electronic states, 3 runs (90 to 93 atoms): 17 to 262 s each on 16 vCPUs (AMD EPYC).", "r²SCAN+rVV10 single point on a slab in our DFT code, with a search for lower electronic states, 2 runs (90 to 93 atoms): 106 to 445 s each on 16 vCPUs (AMD EPYC, Intel Xeon).", "optB88-vdW single point on a slab in our DFT code, with a search for lower electronic states, 2 runs (90 to 93 atoms): 37 to 107 s each on 16 vCPUs (AMD EPYC, Intel Xeon).", "RPBE single point on a slab in our DFT code, with a search for lower electronic states, 2 runs (90 to 93 atoms): 27 to 87 s each on 16 vCPUs (AMD EPYC).", "searches for saddles and their ends with a learned potential, and not DFT (93 atoms): 33 s on one shared H100.", "rev-vdW-DF2 force constants of an adsorbate by finite differences in our DFT code (93 atoms): 204 s on 16 vCPUs (AMD EPYC)."]}